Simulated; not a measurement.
{"formula": "Bi2Cu(SeO3)4", "space_group": "P2_1/c", "property": "Bader charges", "method": {"name": "r²SCAN+U (U = 3 eV on Cu), with Bader's analysis of the density", "program": "our DFT code", "known_error": "In our tests on over 100 crystals, our DFT code's and VASP's mean charges of an element differed by 0.01 e in the median, and by about 0.3 e at most, in perchlorates, where our DFT code's match a calculation with all the electrons."}, "notes": ["Sites are numbered by element in the order of the structure's list, and are given only where an element's atoms differ by 0.05 e or more.", "A Bader charge is not an oxidation state: in a salt it's usually smaller, and in an alloy it also counts how the atoms share the space.", "Our own script averages the atoms' charges, and gives any maximum of the density on a bond between two like atoms of a non-metal or metalloid to those atoms.", "The values leave out spin–orbit coupling.", "The remaining notes are on the crystal's structure and ground state.", "In our tests on ten oxides and oxychlorides of divalent Cu, the gap in r²SCAN with a U missed measured ones by 0.4 eV on average, and was from 1.0 too narrow to 0.4 too wide.", "r²SCAN+U can choose the wrong magnetic order, or give one to a crystal that really has none.", "Where Cu is beyond divalent, the gap and the moments can be false: r²SCAN with a U gave both to LaCuO₃, whose films are paramagnetic metals (Wang et al., arXiv:2504.07369, 2025)."], "caution": "The crystal's structure or ground state is in some doubt; see the notes after the results.", "structure": {"cell": {"a": 4.453, "b": 15.989, "c": 8.169, "beta": 95.11}, "sites": [["Bi", "4e", 0.495, 0.2272, 0.9615], ["Cu", "2a", 0, 0, 0], ["Se", "4e", 0.0237, 0.6284, 0.8692], ["Se", "4e", 0.4506, 0.5699, 0.2542], ["O", "4e", 0.0547, 0.2207, 0.5292], ["O", "4e", 0.0785, 0.1472, 0.8308], ["O", "4e", 0.2071, 0.0248, 0.2168], ["O", "4e", 0.3311, 0.571, 0.4461], ["O", "4e", 0.4018, 0.6509, 0.8802], ["O", "4e", 0.4604, 0.1758, 0.2425]], "relaxed_in": "r²SCAN+U (U = 3 eV on Cu)", "starting_structure": "a calculated one from the Materials Project"}, "values": {"mean_charges_e": {"Bi": 2.1, "Cu": 1.28, "Se": 2.06, "O": -1.14}, "charges_of_unlike_sites_e": {"O1": -1.15, "O2": -1.15, "O3": -1.12, "O4": -1.12, "O5": -1.16, "O6": -1.17}, "mean_basin_volumes_Å3": {"Bi": 17.7, "Cu": 10.5, "Se": 16.7, "O": 14.7}}, "ground_state": {"method": "r²SCAN+U", "program": "our DFT code", "energy_above_hull_meV_per_atom": 0, "magnetic_order": "ferromagnetic", "kind_of_order_is_decided_in_this_method": false}, "notes_on_the_results": {"notes": ["The remaining notes are on the crystal's structure and ground state.", "The magnetic order is undecided, since the lowest states are too close to rank with confidence.", "The gap depends on the order: in r²SCAN+U and on the same k-points, another state, with opposed spins and no net moment, has a gap that is 0.11 eV wider."]}, "run_times": {"this_property": ["Our DFT code, r²SCAN+U single point with Bader charges (38 atoms, 72 k-points, spin-polarised): 1.7 min on 16 vCPUs (AMD EPYC)."]}}